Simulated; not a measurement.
{"material": "amorphous Fe₄₄Co₂₇Ta₁₇Nb₁₂", "nominal_atomic_percent": {"Co": 27.0, "Fe": 44.0, "Nb": 12.0, "Ta": 17.0}, "how_its_cells_were_made": "The learned potential PET-OMat-S 1.0 cooled 4 melts of about 100 atoms (starting temperature 1900 to 2100 K) at 15 to 17 K/ps, with its pressure corrected to DFT's, to 45% of their starting temperature, and then to 300 K in a few ps. VASP, in r²SCAN at one k-point, with collinear spin from a ferromagnetic start, then relaxed each glass's atoms and volume at 0 K. So fast a quench leaves more disorder than a real glass has, and the composition may really crystallise or unmix.", "cell": "Number 1 of 4. One cell's values scatter about the glass's.", "atoms_in_the_cell": {"Co": 27, "Fe": 44, "Nb": 12, "Ta": 17}, "structure": {"method": "A learned potential's quench, relaxed in r²SCAN by VASP.", "cubic_cell_side_angstrom": 11.014, "positions_angstrom": {"Co": [[4.84, 3.42, 2.48], [0.96, 9.46, 8.61], [5.22, 2.57, 6.57], [5.97, 0.39, 6.71], [3.56, 3.01, 4.92], [7.47, 0.85, 3.44], [9.93, 10.46, 0.88], [5.52, 2.22, 10.87], [10.69, 10.47, 6.84], [1.91, 6.17, 3.62], [6.81, 4.12, 7.14], [4.83, 8.53, 9.62], [8.52, 9.34, 10.07], [0.67, 9.57, 2.03], [4.48, 4.76, 6.35], [6.25, 6.77, 10.93], [2.06, 8.59, 4.03], [7.05, 8.02, 8.85], [10.06, 1.79, 0.53], [2.52, 0.9, 4.3], [10.89, 2.42, 9.37], [4.39, 9.7, 4.76], [3.59, 0.84, 6.49], [1.49, 5.13, 0.83], [2.81, 3.05, 7.2], [3.79, 5.7, 1.73], [7.43, 1.88, 5.74]], "Fe": [[9.49, 1.97, 7.12], [9.28, 6.74, 5.65], [3.15, 10.45, 8.78], [5.79, 4.48, 0.44], [4.2, 5.19, 4.03], [4.8, 1.18, 8.58], [6.62, 10.7, 9.22], [10.87, 5.08, 4.53], [3.31, 1.64, 1.48], [2.05, 4.77, 5.53], [5.56, 0.99, 1.9], [5.37, 6.5, 7.92], [4.16, 7.68, 3.29], [8.86, 9.93, 3.16], [8.17, 5.2, 1.0], [10.52, 4.52, 10.66], [6.54, 9.0, 0.15], [2.95, 1.89, 9.83], [7.69, 7.95, 3.99], [2.94, 7.99, 8.2], [6.99, 10.12, 5.05], [1.03, 1.25, 2.37], [10.45, 6.17, 1.44], [9.23, 0.52, 5.14], [7.34, 8.2, 6.5], [9.34, 9.1, 5.44], [6.85, 5.09, 9.39], [8.13, 10.58, 7.27], [9.7, 1.16, 2.75], [10.65, 5.74, 7.67], [0.44, 3.62, 7.05], [8.6, 5.49, 3.48], [8.9, 4.38, 6.02], [1.05, 6.83, 9.36], [2.53, 8.89, 10.53], [8.05, 6.13, 7.58], [1.24, 2.75, 0.46], [8.95, 2.91, 4.27], [2.71, 5.7, 7.68], [9.21, 4.01, 8.46], [4.44, 8.19, 1.0], [3.48, 3.76, 0.34], [7.16, 2.01, 8.35], [6.27, 3.71, 4.57]], "Nb": [[1.35, 0.19, 10.92], [9.73, 0.22, 9.34], [3.66, 7.18, 5.76], [0.88, 7.43, 6.15], [10.53, 7.7, 3.49], [8.2, 3.06, 10.52], [3.66, 6.26, 10.2], [1.93, 7.51, 1.51], [10.8, 8.55, 10.75], [5.08, 1.14, 4.2], [8.99, 6.42, 9.99], [5.11, 9.27, 7.25]], "Ta": [[4.54, 10.77, 10.97], [2.19, 3.69, 2.88], [6.05, 9.58, 2.64], [7.66, 0.34, 0.72], [7.36, 3.07, 2.22], [3.09, 10.2, 2.43], [9.73, 8.34, 7.95], [1.28, 1.13, 7.84], [1.69, 4.17, 9.31], [4.68, 3.84, 8.84], [6.2, 6.27, 2.44], [0.39, 2.34, 4.88], [8.48, 8.02, 1.45], [6.55, 6.08, 5.38], [0.36, 10.42, 4.3], [10.34, 3.67, 2.23], [2.28, 9.81, 6.31]]}}, "density": {"method": "The volume that VASP's r²SCAN gave after the learned potential's quench.", "known_error": "Against 31 measured amorphous metals it was 3% high on average, and its root-mean-square error in a change was 9%.", "g_per_cm3": 10.2}}